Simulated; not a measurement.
{"formula": "Ca4TaN4", "space_group": "P-1", "property": "orbital make-up of the electronic states", "method": {"name": "r²SCAN, with Löwdin's projections of the states", "program": "our DFT code", "known_error": "In our tests on 61 crystals, our DFT code and VASP agreed within 0.05 eV on a centre and 1 point on a share nine times in ten, but another choice of orbitals often changes a share by 10 to 60% of itself, and typically moves a centre by 0.1 eV, or by 0.3 for an early metal's d and 0.7 for a metal's p."}, "notes": ["Our DFT code projects the states on free atoms' orbitals, made orthogonal by Löwdin's method, and our own script averages over energy, so counts and shares are approximate.", "A shell's centre is the mean energy of the middle 80% of its filled states, over all its element's atoms, and its marks are the means around their 10% and 90% points. Its count includes its share of the bonds, so a formally empty shell has one too.", "What a shell has below the lowest energy that is counted, as in the 2s bands of N, O and F, is left out, so its count can be short.", "Energies are from the valence-band top, and states are counted down to −12 eV. A shell may have gaps between its marks, so its centre is a mean and needn't be a level. Weight in a distant band can pull a mark far out, and the centre too.", "The shares of the highest filled and the lowest empty state are means over any states that are degenerate with them. Those within 0.3 eV can differ, since a flatter band nearby can outweigh that state.", "The rest of the states lies in shells that aren't named, such as most elements' outer s, or in no orbital, as between the atoms. Most metals' empty p shells aren't projected on, so their neighbours' counts and shares take in part of that weight.", "The empty d shell of Ca is projected on for the shares, and not for the counts.", "The d shell of Ca is wide enough to take in part of the neighbours' states, so its weight in the filled states can be too high.", "These states are calculated without spin–orbit coupling, which would split Ta 5d.", "The remaining notes are on the crystal's structure and ground state.", "r²SCAN can choose the wrong magnetic order, or give one to a crystal that really has none."], "structure": {"cell": {"a": 6.036, "b": 6.044, "c": 9.164, "alpha": 72.17, "beta": 82.17, "gamma": 69.2}, "sites": [["Ca", "2i", 0.2401, 0.4537, 0.1017], ["Ca", "2i", 0.2565, 0.8832, 0.3044], ["Ca", "2i", 0.2377, 0.2637, 0.5125], ["Ca", "2i", 0.2554, 0.0336, 0.9198], ["Ta", "2i", 0.2809, 0.6512, 0.7386], ["N", "2i", 0.0256, 0.7872, 0.8766], ["N", "2i", 0.166, 0.6602, 0.5489], ["N", "2i", 0.4728, 0.3278, 0.8709], ["N", "2i", 0.4817, 0.8631, 0.7017]], "relaxed_in": "r²SCAN", "starting_structure": "a calculated one from the Open Quantum Materials Database"}, "values": {"filled_shells": {"Ta 5d": {"electrons_per_atom": 2.9, "centre_eV": -4.5, "lower_mark_eV": -5.1, "upper_mark_eV": -3.9}, "N 2p": {"electrons_per_atom": 4.6, "centre_eV": -3.64, "lower_mark_eV": -4.9, "upper_mark_eV": -2.5}}, "shares_within_0.3_eV_of_the_valence_band_top_percent": {"Ca 3d": 50, "N 2p": 13, "Ta 5d": 5, "the rest": 32}, "shares_within_0.3_eV_of_the_conduction_band_bottom_percent": {"Ca 3d": 68, "Ta 5d": 13, "N 2p": 7, "the rest": 13}, "shares_of_the_highest_filled_state_percent": {"Ca 3d": 51, "N 2p": 15, "Ta 5d": 3, "the rest": 31}, "shares_of_the_lowest_empty_state_percent": {"Ca 3d": 74, "Ta 5d": 12, "N 2p": 5, "the rest": 9}}, "ground_state": {"method": "r²SCAN", "program": "our DFT code", "energy_above_hull_meV_per_atom": 0, "magnetic_order": "antiferromagnetic"}, "notes_on_the_results": {"notes": ["The remaining notes are on the crystal's structure and ground state.", "Each spin is spread over several atoms or lies between them. The spin density's absolute value adds up to 0.89 μB per formula unit, and the moments within atomic spheres, without their signs, to 0.18. The state that counts as parallel spins has a net moment of 1.00 μB per formula unit.", "Another opposed order of its spins, which wasn't relaxed, may lie as low, and would have somewhat different moments and bands."]}, "run_times": {"this_property": ["Our DFT code, r²SCAN single point with density of states, 2 runs (36 atoms, 60 k-points, 350-point k-mesh for the density of states, spin-polarised): 15 to 17 min each on 16 vCPUs (Intel Xeon).", "Of these, the runs added for the analysis of the shells (methods run: r²SCAN) used 4.4 vCPU-hours.", "Of these, the runs added for the analysis of the band edges (methods run: r²SCAN) used 4.0 vCPU-hours.", "A calculation may also rest on runs that weren't added for it."]}}